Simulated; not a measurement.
{"formula": "Rb2BeVS4", "space_group": "Fddd", "property": "relaxed structure and formation energy", "method": {"name": "r²SCAN+rVV10", "program": "dft"}, "notes": ["A learned potential took the relaxation's first steps, and DFT finished it. No distortion of lower symmetry was looked for, except any that an order of spins or orbitals brings, so the crystal may be unstable against one.", "The hull is built from a list of measured and predicted phases of these elements, in the same method. Most of those were relaxed by a learned potential and then loosely by DFT, which in a few left the potential's cell as it was.", "In our tests the cohesive energies of 22 transition metals missed by 0.4 eV per atom on average, and a compound carries its elements' errors in proportion.", "The states at the Fermi level are averaged over about 0.1 eV.", "The formation energy is relative to bcc Rb, hcp Be, bcc V and orthorhombic S₈.", "Our list of phases has no other structure of this formula, so none was compared.", "Without a U, r²SCAN+rVV10 can turn an insulating sulfide or selenide with moments into a metal, as r²SCAN did GaV₄S₈ in our tests, though most such metals had no gap in HSE06 either.", "r²SCAN+rVV10 can give a metal moments that are too large, or that the real one lacks, and can choose the wrong order."], "caution": "Some of these results are doubtful; see the notes after them.", "values": {"formation_energy_eV_per_atom": -1.303, "energy_above_hull_meV_per_atom": 56, "cohesive_energy_eV_per_atom": 4.15, "band_gap_eV": 0.0, "states_at_fermi_level_per_eV_per_atom": 0.33, "unenhanced_sommerfeld_coefficient_mJ_per_K2_per_mol_of_atoms": 0.77, "density_g_per_cm3": 2.89, "volume_Å3_per_atom": 25.83, "magnetic_order": "ferromagnetic", "kind_of_order_is_decided_in_this_method": false, "net_moment_μB_per_formula_unit": 1.0, "dimensions_of_bonding": 3, "is_polar": false, "nearest_neighbours_Å": {"Be–S": 2.13, "V–S": 2.2, "Rb–S": 3.4}, "neighbours": {"Rb": "8 S at 3.40 to 3.55 Å", "Be": "4 S at 2.13 Å [BeS₄ tetrahedron, angles 105 to 112°]", "V": "4 S at 2.20 Å [VS₄ tetrahedron, angles 100 to 115°]", "S": "1 Be at 2.13 Å, 1 V at 2.20 Å and 4 Rb at 3.40 to 3.55 Å"}, "shortest_distances_of_other_pairs_Å": {"Be–V": 2.71, "Rb–Be": 3.93, "Rb–V": 3.93}, "lowest_mixture_of_other_formulas": [{"formula": "Rb3VS4", "space_group": "Pnma", "share_of_atoms": 0.6, "formation_energy_eV_per_atom": -1.405, "structure_is_from": "the Materials Project"}, {"formula": "BeS", "space_group": "F-43m", "share_of_atoms": 0.2, "formation_energy_eV_per_atom": -1.237, "structure_is_from": "the Materials Project"}, {"formula": "RbV6S8", "space_group": "P3", "share_of_atoms": 0.125, "formation_energy_eV_per_atom": -1.358, "structure_is_from": "Alexandria"}, {"formula": "Rb2Be3S4", "space_group": "Ibam", "share_of_atoms": 0.075, "formation_energy_eV_per_atom": -1.324, "structure_is_by_analogy": true}], "energy_above_that_mixture_meV_per_atom": 56}, "structure": {"origin_choice": 2, "cell": {"a": 5.415, "b": 13.101, "c": 23.297}, "sites": [["Rb", "16g", 0.125, 0.125, 0.3022], ["Be", "8a", 0.125, 0.125, 0.125], ["V", "8b", 0.125, 0.125, 0.625], ["S", "32h", 0.114, 0.2831, 0.4257]], "relaxed_in": "r²SCAN+rVV10", "before_relaxation": {"source": "a calculated one from the Alexandria database", "space_group": "Fddd", "origin_choice": 2, "cell": {"a": 5.441, "b": 13.568, "c": 23.921}, "sites": [["Rb", "16g", 0.125, 0.125, 0.3021], ["Be", "8a", 0.125, 0.125, 0.125], ["V", "8b", 0.125, 0.125, 0.625], ["S", "32h", 0.1127, 0.2858, 0.4244]]}}, "notes_on_the_results": {"notes": ["Through its 4 S, Be shares edges with 2 V. Through its 4 S, V shares edges with 2 Be. That count leaves out Rb.", "The magnetic order is undecided, since the lowest states are too close to rank with confidence."], "on_the_method": {"known_error": "On compounds with a large volume per atom in our tests, it missed measured formation enthalpies by 0.06 eV per atom and volumes by 1.7% on average. Its competing phases and elements may have used any of our builds. Put on one zero, their energies agreed within 0.13 meV per atom in nine of ten, but about one magnetic run in fifty ended in another state."}}, "run_times": {"relaxation_and_ground_state": ["The learned potential PET-OMat, first guess at the structure, which DFT may not use (16 atoms): 11 s on 4 vCPUs (AMD EPYC).", "r²SCAN+rVV10 single point (16 atoms, 20 k-points, spin-polarised): 16 s on 4 vCPUs (Intel Xeon).", "r²SCAN+rVV10 single point, 10 runs: from 5 s (16 atoms, 162 k-points, light settings) to 1.9 min (32 atoms, 160 k-points, spin-polarised) on 16 vCPUs, summing to 5.7 min.", "r²SCAN+rVV10 relaxation (16 atoms, 160 k-points, spin-polarised, 6 steps): 35 s on 16 vCPUs (Intel Xeon).", "r²SCAN+rVV10 single point with band energies, 2 runs (16 atoms, 320 k-points, spin-polarised): 30 s (bands at 17 k-points) and 61 s (bands at 130 k-points) on 16 vCPUs (Intel Xeon).", "Together these used 2.1 vCPU-hours."]}}